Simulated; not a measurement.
{"material": "amorphous SiO₂/largely crystalline HfO₂ with an oxide layer of 75% Zr and 25% La", "family": "dipole layers between amorphous silica and largely crystalline hafnia", "design": {"dopant": "La", "codopant": "Zr", "share": 75}, "added_cations_1e14_per_cm2": {"La": 1.81, "Zr": 5.44}, "method": "Learned potentials made this structure. NEP89 quenched the two films, and PET-MAD relaxed them, and then, with every mass set to 25 u, melted the middle of the stack at 5000 K, held it at 3200 K for 4.5 ps, cooled it to 1400 K in 9 ps and then to 100 K, and relaxed it. r²SCAN at 500 eV (PAW, Γ point, dipole correction) then relaxed it for up to 12 steps, towards 0.12 eV/Å. Atoms tagged 0 stayed where the potentials put them, and those tagged 2 moved as one body. The undoped stacks' and crystalline oxides' values were calculated beforehand in the DFT code, with the same PAW files. A threshold shift is the vacuum step of a blank, which is the same stack with a layer of HfO₂, less this stack's.", "check_against_measurements": "This method missed its check: for six elements, differences between mean shifts were 0.32 V off, where 0.25 was allowed and predicting no change gives 0.44. That supports a large change's direction, and not its size. The other quantities are unchecked. No measured shift was compared for Zr.", "limits": "There is no silicon channel, gate metal or fixed charge, and the layer was put at the interface by hand. The potentials have no explicit long-range electrostatics. PET-MAD's energies favour large dipoles more than r²SCAN's do, so it probably exaggerates differences between layers. The slab's free faces can set its gap. The melt's height is fixed by an assumed volume for each oxide, which the added thickness mostly repeats.", "note": "This is one small glass. Its step scatters from glass to glass by 0.6 to 1.2 V, depending on the layer, so only the mean of many is a prediction. A state's shares are as the DFT code divides it among the atoms, and another division would give other shares.", "zero_of_the_shifts": "The blank only adds HfO₂ to HfO₂, which should shift nothing, yet its vacuum step lies 0.26 ± 0.05 V from that of the stack with no layer, for an unknown cause. So the zero of these shifts is unsure by about that much, and those from the blank were mostly more negative than the measured ones. This layer's mean shift is negative from the blank and positive from the stack with no layer, so the calculation doesn't show which way it moves a threshold.", "threshold_shift_of_all_cells_V": {"mean": -0.254, "standard_error": 0.067, "cells": 128, "mean_from_the_stack_with_no_layer": 0.01}, "r2SCAN": {"vacuum_step_hafnia_less_silica_eV": 0.234, "slab_gap_eV": 3.42, "highest_filled_state_shares": {"O": 0.94, "Si": 0.0, "Hf": 0.05, "Zr": 0.0, "La": 0.02}, "lowest_empty_state_shares": {"O": 0.63, "Si": 0.35, "Hf": 0.0, "Zr": 0.02, "La": 0.0}, "threshold_shift_V": -1.03, "largest_force_left_eV_per_angstrom": 0.056, "dopants": {"La": {"effective_coordination_number": 6.82, "oxygen_bond_angstrom": 2.452, "share_of_its_oxygens_on_Si": 0.4, "share_of_its_oxygens_on_Hf": 0.73}, "Zr": {"effective_coordination_number": 4.76, "oxygen_bond_angstrom": 2.031, "share_of_its_oxygens_on_Si": 0.7, "share_of_its_oxygens_on_Hf": 0.3}}, "Si_O_Si_bridges": 36, "oxygens_on_one_Si": 23, "O_O_bonds": 0}, "structure_from_the_learned_potentials": {"cell_angstrom": [10.5, 10.5, 29.0], "elements": "O Si O O Si O O O Si O O O Si Si O O Si O O Si Si Si O O O O O O O Si Si O O Si O Si Si O Si O O O O O O O Si O O Si O Si O Si O Si O O O Si O O O Si O O Si Si O O O O O O Hf O O Hf O Hf O Hf O O Hf O O O O O O Hf O O Hf Hf O O Hf O Hf O O O O O O Hf Hf Hf O Hf O Hf Hf O Hf O O O O Hf O O O Hf Hf O O Hf O O O Hf O O Hf O O O Hf O O O Zr O O O Zr O Zr O O O O O Zr La Zr O Zr O O La O O O", "tags": "11101001111001111000000001101101110011010000100011111010011010010000101122212222121121212211212111112211211111222112112211221221122212111222122111111111111111111111111", "positions_angstrom": [[10.373, 9.057, 17.394], [8.153, 7.155, 15.541], [5.989, 6.204, 8.94], [5.727, 4.44, 7.182], [5.19, 9.754, 10.208], [9.86, 3.636, 5.782], [4.069, 10.345, 7.521], [8.673, 4.99, 18.267], [7.362, 1.626, 14.871], [6.688, 3.962, 9.64], [6.293, 10.16, 11.337], [3.89, 1.062, 5.178], [5.192, 7.603, 5.966], [9.11, 2.459, 11.113], [0.863, 5.632, 10.242], [3.151, 6.072, 9.274], [1.594, 6.648, 9.224], [2.062, 2.992, 5.531], [9.553, 6.292, 5.94], [6.739, 4.906, 8.34], [4.602, 10.347, 5.976], [10.162, 10.208, 6.408], [0.714, 2.523, 7.718], [4.682, 3.587, 5.094], [3.867, 2.398, 7.437], [7.812, 8.722, 15.749], [6.725, 3.068, 14.8], [0.279, 1.008, 5.611], [9.006, 2.207, 9.449], [8.831, 8.958, 9.033], [3.622, 2.554, 5.817], [1.549, 8.226, 9.621], [3.782, 1.86, 12.836], [6.755, 6.663, 13.066], [6.201, 0.14, 6.143], [4.479, 6.776, 8.81], [1.311, 9.459, 16.685], [0.595, 1.011, 10.008], [4.22, 1.172, 8.463], [3.019, 1.082, 9.504], [7.399, 4.626, 5.206], [4.439, 8.884, 5.268], [8.222, 4.952, 7.653], [5.248, 6.187, 5.172], [5.515, 0.619, 9.283], [1.017, 6.368, 7.648], [5.783, 4.693, 5.589], [9.318, 7.638, 8.276], [1.478, 10.317, 12.38], [0.888, 4.677, 11.575], [9.296, 1.124, 12.048], [3.7, 3.465, 12.61], [7.152, 6.315, 16.508], [8.778, 4.847, 6.106], [9.03, 9.192, 10.536], [7.301, 9.563, 6.646], [8.658, 9.953, 5.867], [7.245, 2.676, 19.658], [3.91, 9.903, 11.25], [10.303, 7.266, 7.032], [7.721, 3.077, 11.708], [10.142, 0.188, 7.962], [4.367, 7.405, 7.337], [6.564, 4.123, 11.263], [7.586, 9.566, 8.248], [0.325, 8.695, 6.378], [10.347, 1.604, 8.73], [0.586, 2.57, 6.103], [10.352, 3.464, 11.301], [6.732, 8.081, 6.243], [7.051, 8.133, 12.541], [4.878, 8.274, 9.612], [8.817, 9.395, 21.891], [5.318, 6.672, 22.091], [1.819, 8.146, 23.476], [6.948, 5.25, 20.281], [3.56, 1.75, 23.9], [0.064, 0.31, 22.37], [5.311, 4.143, 21.894], [0.065, 5.559, 22.377], [3.67, 4.042, 14.162], [5.32, 8.146, 23.481], [0.147, 2.875, 19.326], [8.689, 0.279, 18.182], [7.066, 0.308, 22.378], [8.982, 1.366, 14.88], [7.064, 1.748, 23.906], [5.292, 2.479, 18.083], [0.068, 9.441, 23.844], [1.816, 6.672, 22.089], [8.307, 7.819, 18.85], [8.987, 3.83, 19.807], [1.814, 1.422, 22.084], [7.003, 10.312, 20.135], [8.812, 2.895, 23.481], [1.785, 9.192, 19.736], [3.489, 0.108, 20.182], [5.062, 3.805, 11.779], [5.086, 9.233, 19.84], [5.317, 5.099, 18.176], [1.812, 2.894, 23.478], [7.071, 9.442, 23.854], [3.463, 8.026, 20.108], [5.129, 10.459, 18.216], [3.567, 7.002, 23.9], [2.045, 5.186, 18.273], [3.701, 5.28, 20.243], [3.559, 1.35, 18.305], [6.82, 1.105, 18.405], [3.598, 6.582, 18.516], [0.064, 1.747, 23.901], [3.566, 5.559, 22.375], [8.817, 6.672, 22.09], [9.014, 10.218, 16.246], [1.723, 3.992, 19.799], [8.815, 1.425, 22.088], [7.074, 6.341, 18.559], [0.055, 5.247, 20.298], [3.57, 9.444, 23.852], [0.069, 7.0, 23.905], [9.736, 6.98, 15.788], [9.112, 9.435, 19.75], [5.323, 9.393, 21.895], [5.316, 1.421, 22.092], [2.056, 7.866, 18.103], [8.819, 8.146, 23.478], [7.065, 5.557, 22.379], [3.393, 2.759, 19.742], [1.204, 5.266, 15.582], [3.565, 0.308, 22.374], [7.055, 4.19, 23.855], [1.822, 9.393, 21.891], [6.814, 0.621, 13.656], [5.312, 2.896, 23.48], [5.504, 7.642, 18.725], [0.2, 0.09, 20.268], [5.279, 3.847, 19.731], [8.806, 4.145, 21.897], [7.069, 6.998, 23.906], [1.812, 4.143, 21.895], [3.771, 7.695, 14.784], [0.057, 4.19, 23.851], [3.561, 4.193, 23.852], [1.885, 8.404, 15.569], [4.876, 0.231, 12.917], [2.767, 2.464, 16.829], [2.512, 6.989, 13.516], [9.508, 9.467, 13.724], [2.056, 3.51, 15.332], [0.138, 8.079, 19.964], [0.736, 6.694, 14.338], [7.964, 6.374, 14.117], [0.303, 5.538, 12.8], [7.102, 0.917, 16.343], [5.384, 6.561, 13.951], [2.393, 4.062, 11.838], [0.26, 0.693, 13.654], [5.517, 4.729, 15.764], [1.942, 10.143, 10.49], [1.04, 2.482, 14.089], [8.121, 9.799, 12.376], [4.348, 9.541, 14.315], [2.173, 10.327, 17.81], [0.049, 6.592, 18.084], [0.587, 0.106, 15.679], [4.005, 6.592, 16.432], [6.875, 5.6, 11.838]]}, "structure_after_r2SCAN": {"cell_angstrom": [10.5, 10.5, 29.0], "elements": "O Si O O Si O O O Si O O O Si Si O O Si O O Si Si Si O O O O O O O Si Si O O Si O Si Si O Si O O O O O O O Si O O Si O Si O Si O Si O O O Si O O O Si O O Si Si O O O O O O Hf O O Hf O Hf O Hf O O Hf O O O O O O Hf O O Hf Hf O O Hf O Hf O O O O O O Hf Hf Hf O Hf O Hf Hf O Hf O O O O Hf O O O Hf Hf O O Hf O O O Hf O O Hf O O O Hf O O O Zr O O O Zr O Zr O O O O O Zr La Zr O Zr O O La O O O", "tags": "11101001111001111000000001101101110011010000100011111010011010010000101122212222121121212211212111112211211111222112112211221221122212111222122111111111111111111111111", "positions_angstrom": [[10.615, 8.732, 17.202], [8.36, 6.84, 15.414], [5.996, 6.202, 8.937], [5.727, 4.44, 7.182], [5.218, 9.725, 10.197], [9.86, 3.636, 5.782], [4.069, 10.345, 7.521], [8.991, 4.547, 18.12], [7.52, 1.374, 14.86], [6.649, 3.882, 9.572], [6.361, 10.027, 11.31], [3.89, 1.062, 5.178], [5.192, 7.603, 5.966], [9.12, 2.387, 11.11], [0.894, 5.546, 10.199], [3.165, 6.035, 9.245], [1.608, 6.607, 9.219], [2.062, 2.992, 5.531], [9.553, 6.292, 5.94], [6.739, 4.906, 8.34], [4.602, 10.347, 5.976], [10.162, 10.208, 6.408], [0.714, 2.523, 7.718], [4.682, 3.587, 5.094], [3.867, 2.398, 7.437], [7.956, 8.383, 15.648], [6.817, 2.775, 14.761], [0.279, 1.008, 5.611], [9.001, 2.171, 9.44], [8.875, 8.997, 8.999], [3.622, 2.554, 5.817], [1.573, 8.183, 9.617], [3.82, 1.736, 12.795], [6.948, 6.51, 12.941], [6.201, 0.14, 6.143], [4.479, 6.776, 8.81], [1.495, 9.278, 16.522], [0.622, 1.008, 9.989], [4.22, 1.172, 8.463], [3.034, 1.088, 9.512], [7.399, 4.626, 5.206], [4.439, 8.884, 5.268], [8.222, 4.952, 7.653], [5.248, 6.187, 5.172], [5.52, 0.61, 9.286], [1.017, 6.368, 7.648], [5.783, 4.693, 5.589], [9.318, 7.638, 8.276], [1.486, 10.23, 12.343], [0.929, 4.593, 11.538], [9.366, 1.075, 12.048], [3.708, 3.341, 12.593], [7.443, 5.928, 16.386], [8.778, 4.847, 6.106], [9.158, 9.246, 10.483], [7.301, 9.563, 6.646], [8.658, 9.953, 5.867], [7.574, 2.236, 19.547], [3.948, 9.881, 11.241], [10.303, 7.266, 7.032], [7.676, 2.916, 11.646], [10.142, 0.188, 7.962], [4.367, 7.405, 7.337], [6.554, 3.991, 11.197], [7.586, 9.566, 8.248], [0.325, 8.695, 6.378], [10.347, 1.604, 8.73], [0.586, 2.57, 6.103], [10.324, 3.433, 11.302], [6.732, 8.081, 6.243], [7.311, 7.954, 12.387], [4.869, 8.258, 9.596], [9.138, 8.917, 21.758], [5.638, 6.194, 21.957], [2.139, 7.668, 23.343], [7.263, 4.794, 20.141], [3.88, 1.272, 23.767], [0.385, -0.168, 22.237], [5.631, 3.664, 21.76], [0.385, 5.08, 22.244], [3.732, 3.885, 14.153], [5.64, 7.667, 23.348], [0.458, 2.434, 19.143], [8.952, -0.126, 18.045], [7.386, -0.17, 22.244], [9.146, 1.248, 14.885], [7.384, 1.27, 23.772], [5.588, 2.023, 18.033], [0.388, 8.963, 23.71], [2.136, 6.193, 21.955], [8.619, 7.38, 18.691], [9.31, 3.388, 19.662], [2.135, 0.944, 21.951], [7.311, 9.85, 20.018], [9.132, 2.416, 23.348], [2.09, 8.722, 19.619], [3.799, -0.356, 20.051], [5.061, 3.717, 11.748], [5.396, 8.776, 19.717], [5.616, 4.658, 18.021], [2.133, 2.416, 23.344], [7.391, 8.963, 23.72], [3.786, 7.572, 20.012], [5.425, 9.994, 18.09], [3.888, 6.524, 23.767], [2.405, 4.636, 18.043], [3.995, 4.824, 20.104], [3.873, 0.904, 18.208], [7.108, 0.662, 18.336], [3.91, 6.152, 18.426], [0.385, 1.269, 23.768], [3.886, 5.08, 22.242], [9.137, 6.194, 21.956], [9.2, 9.876, 16.073], [2.031, 3.538, 19.648], [9.135, 0.947, 21.955], [7.397, 5.893, 18.436], [0.388, 4.792, 20.143], [3.89, 8.966, 23.718], [0.389, 6.521, 23.771], [9.94, 6.72, 15.648], [9.411, 9.006, 19.602], [5.643, 8.914, 21.762], [5.636, 0.943, 21.958], [2.344, 7.358, 18.062], [9.139, 7.667, 23.345], [7.385, 5.079, 22.245], [3.682, 2.303, 19.637], [1.449, 5.108, 15.596], [3.885, -0.17, 22.241], [7.376, 3.712, 23.722], [2.142, 8.915, 21.757], [6.968, 0.413, 13.612], [5.632, 2.418, 23.346], [5.819, 7.17, 18.641], [0.507, -0.365, 20.12], [5.584, 3.408, 19.602], [9.127, 3.666, 21.764], [7.39, 6.52, 23.772], [2.133, 3.665, 21.761], [4.024, 7.526, 14.735], [0.378, 3.712, 23.718], [3.881, 3.715, 23.718], [2.121, 8.192, 15.482], [4.98, 0.15, 12.907], [3.116, 2.031, 16.714], [2.814, 6.751, 13.471], [9.568, 9.438, 13.772], [2.26, 3.302, 15.491], [0.42, 7.642, 19.814], [1.033, 6.508, 14.321], [8.135, 6.116, 13.968], [0.421, 5.49, 12.759], [7.299, 0.54, 16.252], [5.598, 6.459, 13.845], [2.405, 3.913, 11.793], [0.351, 0.701, 13.645], [5.709, 4.532, 15.609], [1.969, 10.114, 10.478], [1.204, 2.411, 14.159], [8.234, 9.689, 12.347], [4.498, 9.416, 14.262], [2.43, 9.924, 17.7], [0.352, 6.171, 17.93], [0.793, -0.062, 15.571], [4.278, 6.355, 16.328], [6.956, 5.461, 11.708]]}, "run_times": ["melt and quench of 2 cells with the learned potential PET-MAD, 64 runs (167 atoms): 2,457 to 5,868 s each on 4 vCPUs (AMD EPYC, Intel Xeon).", "r²SCAN relaxation, 128 runs (167 atoms): 83 to 925 s each on 16 vCPUs (AMD EPYC, Intel Xeon).", "HSE06 single point, 4 runs (167 atoms): 431 to 597 s each on 16 vCPUs (AMD EPYC)."]}